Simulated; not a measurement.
{"formula": "La6Sn2Ge", "space_group": "Amm2", "property": "Mössbauer parameters", "of": {"nucleus": "119Sn"}, "method": {"name": "r²SCAN", "program": "dft", "known_error": "In our tests its isomer shifts missed 27 measured ones by 0.12 mm/s on average, and its splittings were typically a quarter off, and too large for tin(II)."}, "notes": ["The parameters are for atoms at rest. Velocities are for the γ ray of 23.87 keV. The splitting has the sign of eQVzz, for the excited level's tabulated quadrupole moment Q of −132 mb (Stone, IAEA, INDC(NDS)-0833, 2021).", "The hyperfine field rests on the calculated magnetic order, leaves out its orbital and dipolar parts, and isn't given as a value. At Sb in Pd₂MnSb it was 15% too large (Phys. Rev. C 13, OSTI 7362589).", "The isomer shift is against CaSnO₃ or SnO₂, from the density at the nucleus by a straight line that is fitted to the measured shifts of 27 sites. How well it ranks similar crystals hasn't been tested.", "Spin–orbit coupling is left out, which can move the gradients at and beside Sn. In our tests it moved some heavy elements' by next to nothing, and Bi's in Bi₂Se₃ by over half.", "The gradients are those of the magnetic state, whose order, uneven filling of the orbitals or slight distortion can give a site a gradient or an asymmetry that the structure's symmetry forbids.", "Where the asymmetry is near 1, the signs and Vzz's axis say little."], "caution": "The crystal's structure or ground state is in some doubt; see the notes after the results.", "structure": {"cell": {"a": 4.533, "b": 14.74, "c": 8.73}, "sites": [["La", "2a", 0, 0, 0], ["La", "2b", 0.5, 0, 0.2628], ["La", "4d", 0, 0.1059, 0.5809], ["La", "4e", 0.5, 0.2012, 0.9235], ["Sn", "4d", 0, 0.1822, 0.2148], ["Ge", "2b", 0.5, 0, 0.7585]], "relaxed_in": "r²SCAN", "starting_structure": "a calculated one from the Alexandria database"}, "values": {"sites": {"Sn": {"isomer_shift_mm_per_s": 1.87, "quadrupole_splitting_mm_per_s": -0.34, "Vzz_1e21_V_per_m2": 3.6, "asymmetry": 0.94, "Vzz_axis": "along a", "contact_hyperfine_field_T": null}}}, "ground_state": {"method": "r²SCAN", "program": "dft", "energy_above_hull_meV_per_atom": 44, "magnetic_order": "ferromagnetic", "kind_of_order_is_decided_in_this_method": false}, "notes_on_the_results": {"notes": ["At Sn the calculation gives a contact hyperfine field of −0.8 T, counted as positive along the crystal's net spin moment.", "By Löwdin's projections, Sn's valence shell holds 1.37 s and 3.08 p electrons, of which the p orbital along the axis of Vzz holds 1.02 electrons, and the two across it 1.03 each on average. These counts move charge from anions to cations, so they compare only between sites with like neighbours, and to about 0.03 electron. In our tests an imbalance of under 0.2 electron followed the gradient poorly. In a few test crystals an s electron was worth about +3.6 mm/s of shift, and a p electron −0.4.", "The remaining notes are on the crystal's structure and ground state.", "Started from a learned potential's guess instead, DFT relaxes the crystal into another form, with space group P-62m and 33.58 Å³ per atom, which is 44 meV per atom lower.", "The crystal lies 44 meV per atom above another structure of this formula, one from Alexandria in space group P-62m.", "DFT often gives a metal weak moments that the real one lacks, so this one's may not be real."]}, "run_times": {"this_property": ["r²SCAN single point with electric field gradients, 2 runs (9 atoms, spin-polarised): 2.2 min (600 k-points) and 5.0 min (1,440 k-points) on 16 vCPUs (AMD EPYC).", "r²SCAN single point (9 atoms, 324 k-points, spin-polarised): 53 s on 16 vCPUs (AMD EPYC).", "Together these used 2.2 vCPU-hours."]}}